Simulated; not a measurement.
{"formula": "MoPd3Pt12", "space_group": "P4/mmm", "property": "orbital make-up of the electronic states", "method": {"name": "r²SCAN, with Löwdin's projections of the states", "program": "our DFT code", "known_error": "In our tests on 61 crystals, our DFT code and VASP agreed within 0.05 eV on a centre and 1 point on a share nine times in ten, but another choice of orbitals often changes a share by 10 to 60% of itself, and typically moves a centre by 0.1 eV, or by 0.3 for an early metal's d and 0.7 for a metal's p."}, "notes": ["Our DFT code projects the states on free atoms' orbitals, made orthogonal by Löwdin's method, and our own script averages over energy, so counts and shares are approximate.", "A shell's centre is the mean energy of the middle 80% of its filled states, over all its element's atoms, and its marks are the means around their 10% and 90% points. Its count includes its share of the bonds, so a formally empty shell has one too.", "Energies are from the Fermi level, and states are counted down to −12 eV, or −17 for Mo 4d. A shell may have gaps between its marks, so its centre is a mean and needn't be a level. Weight in a distant band can pull a mark far out, and the centre too.", "Densities of states are of both spins, and are converged to about 5%, except beside narrow peaks and in dips. Those at the Fermi level are averaged over about 0.1 eV, so beside a steep edge they take in its tail.", "The rest of the states lies in shells that aren't named, such as most elements' outer s, or in no orbital, as between the atoms. Most metals' empty p shells aren't projected on, so their neighbours' counts and shares take in part of that weight.", "These states are calculated without spin–orbit coupling, which would split Pt 5d."], "caution": "The crystal's structure or ground state is in some doubt; see the notes after the results.", "structure": {"cell": {"a": 3.926, "c": 15.742}, "sites": [["Mo", "1a", 0, 0, 0], ["Pd", "1b", 0, 0, 0.5], ["Pd", "2g", 0, 0, 0.2498], ["Pt", "1c", 0.5, 0.5, 0], ["Pt", "1d", 0.5, 0.5, 0.5], ["Pt", "2h", 0.5, 0.5, 0.2492], ["Pt", "4i", 0, 0.5, 0.1213], ["Pt", "4i", 0, 0.5, 0.3753]], "relaxed_in": "r²SCAN", "starting_structure": "a calculated one from the Alexandria database"}, "values": {"filled_shells": {"Mo 4d": {"electrons_per_atom": 5.1, "centre_eV": -3.62, "lower_mark_eV": -6.7, "upper_mark_eV": -0.5}, "Pd 4d": {"electrons_per_atom": 9.2, "centre_eV": -2.77, "lower_mark_eV": -5.5, "upper_mark_eV": -0.5}, "Pt 5d": {"electrons_per_atom": 8.9, "centre_eV": -3.49, "lower_mark_eV": -6.1, "upper_mark_eV": -0.7}}, "states_at_the_fermi_level_per_eV_per_atom": 1.37, "mean_states_per_eV_per_atom_in_ranges_from_the_fermi_level": {"−1.5 to 0 eV": 1.24, "−0.3 to 0 eV": 1.57, "0 to 0.3 eV": 1.11, "0 to 1.5 eV": 0.66}, "shares_at_the_fermi_level_percent": {"Pt 5d": 70, "Pd 4d": 19, "Mo 4d": 6, "the rest": 4}, "states_at_the_fermi_level_per_eV_per_atom_of_its_element": {"Mo 4d": 1.38, "Pd 4d": 1.4, "Pt 5d": 1.28}}, "ground_state": {"method": "r²SCAN", "program": "our DFT code", "energy_above_hull_meV_per_atom": 17, "magnetic_order": "ferrimagnetic", "kind_of_order_is_decided_in_this_method": false}, "notes_on_the_results": {"notes": ["Within 1.5 eV of the Fermi level the density of states, per eV and atom and averaged over about 0.1 eV, is highest (1.62) at −0.20 eV. Within 1.5 eV of the Fermi level it is lowest (0.36) at +1.45 eV.", "The remaining notes are on the crystal's structure and ground state.", "The magnetic order is undecided, since the lowest states are too close to rank with confidence. DFT often gives a metal weak moments that the real one lacks, so this one's may not be real.", "The moments vanish in a run with spin–orbit coupling, so the magnetic order that is given may exist only without it."]}, "run_times": {"this_property": ["Our DFT code, r²SCAN single point with density of states (16 atoms, 243 k-points, 1,445-point k-mesh for the density of states, spin-polarised): 2.5 min on 16 vCPUs (Intel Xeon)."]}}